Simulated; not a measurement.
{"formula": "Mn2Pd4AlSn", "space_group": "R-3m", "property": "magnetic moments under pressure", "method": {"name": "r²SCAN, from cells of slightly less and more volume with the shape and atoms relaxed, at 0 K", "program": "dft", "known_error": "In our tests of r²SCAN on three strongly magnetic metals, the net moment's fall with pressure was within 12% of the measured one in two of them, but three times too small in YFe₂, and in 29 crystals whose d ln m/d ln V was 1 or more, another meta-GGA found no magnetic order in half, and typically differed by a factor of two in the rest."}, "notes": ["The values leave out spin–orbit coupling.", "The remaining notes are on the crystal's structure and ground state.", "r²SCAN can give a metal moments that are too large, or that the real one lacks, and can choose the wrong order."], "structure": {"cell": {"a": 4.424, "c": 21.864}, "sites": [["Mn", "6c", 0, 0, 0.2507], ["Pd", "6c", 0, 0, 0.1184], ["Pd", "6c", 0, 0, 0.3711], ["Al", "3a", 0, 0, 0], ["Sn", "3b", 0, 0, 0.5]], "relaxed_in": "r²SCAN", "starting_structure": "a calculated one, made by putting other elements into a structure from the Materials Project or the Crystallography Open Database and relaxing it with the learned potential PET-OMat"}, "values": {"log_moment_slope_with_log_volume": 0.26, "hydrostatic_bulk_modulus_GPa": 146}, "ground_state": {"method": "r²SCAN", "program": "dft", "energy_above_hull_meV_per_atom": 9, "magnetic_order": "ferromagnetic"}, "notes_on_the_results": {"notes": ["With 2% less and more volume (steps of 0.02 in ln V), and the shape and atoms relaxed, in the same magnetic order, the pressure changes by +3.06 and −2.76 GPa, which is a bulk modulus of 146 GPa. Each 1% of volume changes a by 0.31% and c by 0.37%.", "The integral of the spin density's size, which is 1.19 μB per atom, changes by −0.53% when squeezed and by +0.51% when stretched, so d ln m/d ln V is 0.26. The net moment changes by −0.040 and +0.037 μB per formula unit."]}, "run_times": {"this_property": ["r²SCAN relaxation in a fixed cell, 5 runs (8 atoms, 864 k-points, spin-polarised): from 15 s (1 step) to 30 s (4 steps) on 16 vCPUs (AMD EPYC), summing to 1.7 min."]}}